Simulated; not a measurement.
{"formula": "ZrGeCl6", "space_group": "C2/m", "property": "band gap", "method": {"name": "HSE06, without phonons or spin–orbit coupling, but for the values that name the coupling", "program": "dft", "known_error": "In our tests on 31 oxides and halides of Zn, Cd, Ga, In, Ge, Sn or Sb, HSE06's gap was nearly always narrower than the measured one, by 0.55 eV on average."}, "notes": ["Coordinates of k are in the reciprocal axes of the conventional cell."], "structure": {"cell": {"a": 6.373, "b": 10.812, "c": 6.348, "beta": 107.06}, "sites": [["Zr", "2a", 0, 0, 0], ["Ge", "2d", 0, 0.5, 0.5], ["Cl", "4i", 0.246, 0, 0.7646], ["Cl", "8j", 0.2329, 0.1589, 0.2405]], "relaxed_in": "r²SCAN+rVV10", "starting_structure": "a calculated one from the Alexandria database"}, "values": {"band_gap_eV": 3.25, "gap_type": "indirect", "valence_top_at": "zone-boundary point k = (0, 0, 0.5)", "conduction_bottom_at": "zone-boundary point k = (0, 1, 0.5)", "least_direct_gap_eV": 3.35, "least_direct_gap_at": "zone-boundary point k = (0.5, 0.5, 0)", "band_gap_with_spin_orbit_eV": 3.25}, "ground_state": {"method": "r²SCAN+rVV10", "program": "dft", "energy_above_hull_meV_per_atom": 35, "band_gap_eV": 2.58, "magnetic_order": "none"}, "notes_on_the_results": {"notes": ["Spin–orbit coupling doesn't change the gap in r²SCAN on this structure, and so is taken not to change HSE06's."]}, "run_times": {"this_property": ["HSE06 single point with band energies (8 atoms, 45 k-points, bands at 9 k-points): 19 s on 16 vCPUs (Intel Xeon).", "r²SCAN single point, 2 runs (8 atoms): 7 s (45 k-points) and 11 s (192 k-points) on 4 vCPUs (Intel Xeon).", "r²SCAN single point with band energies, 2 runs (8 atoms, 45 k-points): 10 s (bands at 39 k-points) and 21 s (bands at 84 k-points) on 4 vCPUs (Intel Xeon).", "r²SCAN+SOC single point with band energies (8 atoms, 45 k-points, with a search for the band edges over many further k-points): 16 s on 16 vCPUs (Intel Xeon).", "Together these used 13 vCPU-minutes.", "Of these, the runs added for a study of the band edges with spin–orbit coupling (methods run: r²SCAN, r²SCAN+SOC) used 7.5 vCPU-minutes.", "A calculation may also rest on runs that weren't added for it."]}}